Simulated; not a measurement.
{"material": "LaScO₃/PbZr₀.₂₅Sn₀.₇₅O₃ on LaScO₃(001)", "family": "junctions of perovskite oxides", "design": {"substrate": "LaScO3", "face": "001", "first": "LaScO3", "second": "PbZr0.25Sn0.75O3"}, "junction": "LaScO₃/PbZr₀.₂₅Sn₀.₇₅O₃ on LaScO₃(001)", "structure": "perovskite", "substrate": "LaScO₃", "face": "(001)", "method": {"program": "dft", "version": "0.2.0 for most permittivities and relaxations of superlattices", "settings": "PAW at 520 eV. Each layer is relaxed in r²SCAN as a strained bulk crystal. Its band edges are those of a dielectric-dependent hybrid, which is PBE0 with its share of exact exchange set once to the inverse of the layer's electronic permittivity in r²SCAN. r²SCAN adds the shifts from a finer k-mesh and from spin–orbit coupling. The potentials at the atoms of an r²SCAN superlattice line up the two layers, whose middles are held while the interfaces relax, and the barriers are the mean of its two interfaces'."}, "check_against_measurements": {"summary": "The barrier for holes was compared with five measured junctions (Schafranek et al., 2011; Treske et al., 2015; Baniecki et al., 2017; Kim et al., 2019; Hoffmann et al., 2026), which are too few for a verdict. Two of the five are photoemission values that their authors think 0.3 and 0.4 eV too small, and two more junctions were left out since laboratories disagree. Its mean error was 0.58 eV in a value, more than the measured values' mean size of 0.34 eV, and 0.43 eV in a change between two junctions, which beats predicting no change (0.73 eV) only through one of the five. Two barriers calculated as 1.1 eV were measured as 0.16 and 0.30 eV, and one calculated as −0.54 eV as 0.15 eV. HSE06, which hadn't been chosen beforehand, did better on the same five, with 0.37 eV in a value and 0.16 eV in a change. The barrier for electrons did worse than predicting no change, with a mean error of 1.2 eV on six junctions, whose values were derived from valence offsets and gaps, or from tunnelling fits that their authors call underestimates (Kim et al., 2017 and 2019; Cho et al., 2021). Alloys and the gaps are unchecked.", "properties": {"barrier for holes": {"bar": "missed, with too few cases, an error in a change of 0.43 eV, against a bar of 0.35 and 0.73 for predicting no change, and an error in a value of 0.58 eV, against a bar of 0.17", "least_change_taken_as_resolved": "0.75 eV"}}, "failed": {"barrier for electrons": "an error in a change of 0.83 eV, against a bar of 0.13 and 0.27 for predicting no change"}}, "warnings": "An alloy is one small ordered cell, the interfaces are undoped, and the atoms don't vibrate. Whether a layer could be grown, or would relax its strain, separate or take another structure, is untested. Each bulk layer keeps a centre of inversion, so a ferroelectric is calculated unpolarised. The superlattice's free planes can polarise. In five junctions with a titanate, barring their moves in the plane changed the r²SCAN line-up by up to 0.05 eV. Relaxed in the DFT code's r²SCAN, eleven alloys' lattice constants lay from 0.1% below to 0.8% above the interpolated ones, so an alloy's strains can be out by that much. Two B cations in equal amounts are in rock-salt order, whose gap may be far from a random alloy's. The layers share an AO plane at one interface and a BO₂ plane at the other, and the barriers are the mean of the two. Those planes leave no charge even where the cations' valences differ, so any electron gas is left out.", "definitions": "The barrier for electrons is the second layer's conduction edge less the first's, and that for holes is the first's valence edge less the second's. Of the four methods, the last is the result, and the only one that the check against measurements speaks of. The substrate only sets the lattice in the plane. Strain is positive under tension, against a lattice that in an alloy is interpolated linearly between calculated ones.", "barriers_from_the_first_layer_into_the_second_eV": {"r²SCAN": {"electrons": -1.354, "holes": -0.12}, "HSE06": {"electrons": -1.885, "holes": -0.314}, "dielectric-dependent hybrid": {"electrons": -1.943, "holes": -0.478}, "that hybrid with spin–orbit coupling": {"electrons": -2.286, "holes": -0.458}}, "calculated_alignment": "straddling (type I)", "layers": [{"material": "LaScO₃", "is_an_ordered_model_of_an_alloy": false, "strains_along_the_cell_vectors_in_the_plane_percent": [0.0, 0.0], "principal_strains_in_the_plane_percent": [0.0, 0.0], "strain_along_the_growth_percent": -0.12, "mean_bonds_A": {"Sc–O": 2.104}, "mean_B_O_B_angles_degrees": {"in the plane": 149.3, "across the plane": 147.5}, "electronic_permittivity_r2scan": 4.64, "share_of_exact_exchange": 0.216, "orbitals_of_the_edges_r2scan": {"valence": {"O 2p": 0.96, "La 5p": 0.011, "La 5d": 0.019, "La 4f": 0.006}, "conduction": {"O 2p": 0.022, "Sc 3d": 0.63, "La 5d": 0.099, "La 4f": 0.249}}, "gap_eV": {"r²SCAN": 4.437, "HSE06": 5.776, "dielectric-dependent hybrid": 6.172, "that hybrid with spin–orbit coupling": 6.168}, "structure_before_relaxing_A": {"symbols": ["O", "O", "O", "O", "O", "O", "O", "O", "O", "O", "O", "O", "Sc", "Sc", "Sc", "Sc", "La", "La", "La", "La"], "cell": [[5.733, 0.0, 0.0], [0.0, 5.733, 0.0], [0.0, 0.0, 8.107]], "positions": [[1.289925, 1.576575, -0.202692], [4.156425, 1.289925, 0.202692], [1.576575, 4.443075, -0.202692], [4.443075, 4.156425, 0.202692], [0.286626, 0.0, 2.02675], [2.579874, 2.8665, 2.02675], [1.289925, 1.576575, 4.256192], [4.156425, 1.289925, 3.850808], [1.576575, 4.443075, 4.256192], [4.443075, 4.156425, 3.850808], [-0.286626, 0.0, 6.08025], [3.153126, 2.8665, 6.08025], [0.0, 0.0, 0.0], [2.8665, 2.8665, 0.0], [0.0, 0.0, 4.0535], [2.8665, 2.8665, 4.0535], [2.8665, 0.0, 2.02675], [0.0, 2.8665, 2.02675], [2.8665, 0.0, 6.08025], [0.0, 2.8665, 6.08025]]}, "structure_after_relaxing_A": {"symbols": ["O", "O", "O", "O", "O", "O", "O", "O", "O", "O", "O", "O", "Sc", "Sc", "Sc", "Sc", "La", "La", "La", "La"], "cell": [[5.733, 0.0, 0.0], [0.0, 5.733, 0.0], [0.0, 0.0, 8.097501]], "positions": [[1.182107, 1.69116, 7.6738], [4.048607, 1.17534, 0.423701], [1.684393, 4.55766, 7.6738], [4.550893, 4.04184, 0.423701], [0.56364, 0.175148, 2.024375], [2.30286, 3.041648, 2.024375], [1.182107, 1.69116, 4.472452], [4.048607, 1.17534, 3.625049], [1.684393, 4.55766, 4.472452], [4.550893, 4.04184, 3.625049], [5.16936, -0.175148, 6.073126], [3.43014, 2.691352, 6.073126], [0.0, 0.0, -0.0], [2.8665, 2.8665, -0.0], [0.0, 0.0, 4.048751], [2.8665, 2.8665, 4.048751], [2.921745, -0.229547, 2.024375], [-0.055245, 2.636953, 2.024375], [2.811255, 0.229547, 6.073126], [0.055245, 3.096047, 6.073126]]}}, {"material": "PbZr₀.₂₅Sn₀.₇₅O₃", "is_an_ordered_model_of_an_alloy": true, "strains_along_the_cell_vectors_in_the_plane_percent": [-0.83, -0.83], "principal_strains_in_the_plane_percent": [-0.83, -0.83], "strain_along_the_growth_percent": 1.14, "mean_bonds_A": {"Zr–O": 2.087, "Sn–O": 2.065}, "mean_B_O_B_angles_degrees": {"in the plane": 159.1, "across the plane": 163.7}, "electronic_permittivity_r2scan": 5.61, "share_of_exact_exchange": 0.178, "orbitals_of_the_edges_r2scan": {"valence": {"O 2s": 0.006, "O 2p": 0.714, "Sn 5p": 0.01, "Pb 6s": 0.261, "Pb 6p": 0.008}, "conduction": {"O 2s": 0.138, "O 2p": 0.064, "Zr 4d": 0.017, "Pb 6p": 0.776}}, "gap_eV": {"r²SCAN": 2.963, "HSE06": 3.576, "dielectric-dependent hybrid": 3.751, "that hybrid with spin–orbit coupling": 3.424}, "structure_before_relaxing_A": {"symbols": ["O", "O", "O", "O", "O", "O", "O", "O", "O", "O", "O", "O", "Zr", "Sn", "Sn", "Sn", "Pb", "Pb", "Pb", "Pb"], "cell": [[5.733, 0.0, 0.0], [0.0, 5.733, 0.0], [0.0, 0.0, 8.215999]], "positions": [[1.289925, 1.576575, -0.205414], [4.156425, 1.289925, 0.205414], [1.576575, 4.443075, -0.205414], [4.443075, 4.156425, 0.205414], [0.28663, 0.0, 2.054], [2.57987, 2.8665, 2.054], [1.576575, 1.289925, 4.313414], [4.443075, 1.576575, 3.902585], [1.289925, 4.156425, 4.313414], [4.156425, 4.443075, 3.902585], [-0.28663, 0.0, 6.161999], [3.15313, 2.8665, 6.161999], [0.0, 0.0, 0.0], [2.8665, 2.8665, 0.0], [0.0, 0.0, 4.108], [2.8665, 2.8665, 4.108], [2.8665, 0.0, 2.054], [0.0, 2.8665, 2.054], [2.8665, 0.0, 6.161999], [0.0, 2.8665, 6.161999]]}, "structure_after_relaxing_A": {"symbols": ["O", "O", "O", "O", "O", "O", "O", "O", "O", "O", "O", "O", "Zr", "Sn", "Sn", "Sn", "Pb", "Pb", "Pb", "Pb"], "cell": [[5.733, 0.0, 0.0], [0.0, 5.733, 0.0], [0.043873, -0.040577, 8.268171]], "positions": [[1.285848, 1.60885, 8.059529], [4.057885, 1.219876, 0.000396], [1.718988, 4.472547, 8.267775], [4.491024, 4.083572, 0.208643], [0.205394, 0.173177, 2.097732], [2.64551, 2.627052, 2.084674], [1.709702, 1.163477, 4.359951], [4.597962, 1.692748, 4.130517], [1.178911, 3.999675, 4.137655], [4.06717, 4.528946, 3.908221], [5.571479, -0.213754, 6.170439], [3.131363, 3.06537, 6.183497], [-0.0, -0.0, 0.0], [2.8665, 2.8665, -0.0], [0.021936, -0.020289, 4.134086], [2.888436, 2.846211, 4.134086], [2.824526, 0.058971, 2.041831], [0.073028, 2.818318, 2.12106], [2.952347, -0.099548, 6.226341], [-0.029156, 2.874105, 6.147111]]}}], "superlattice": {"thicknesses_A": {"LaScO₃": 22.3, "PbZr₀.₂₅Sn₀.₇₅O₃": 26.9}, "atoms_held": [1, 3, 6, 8, 11, 14, 17, 20, 23, 26, 29, 31, 34, 36, 39, 42, 45, 48, 51, 53, 56, 59, 63, 66, 70, 73, 76, 79, 82, 85, 89, 92, 95, 98, 102, 105, 108, 111, 115, 118], "structure_before_relaxing_A": {"symbols": ["O", "O", "O", "O", "O", "O", "O", "O", "O", "O", "O", "O", "O", "O", "O", "O", "O", "O", "O", "O", "O", "O", "O", "O", "O", "O", "O", "O", "O", "O", "O", "O", "O", "Sc", "Sc", "Sc", "Sc", "Sc", "Sc", "Sc", "Sc", "Sc", "Sc", "Sc", "La", "La", "La", "La", "La", "La", "La", "La", "La", "La", "La", "O", "O", "O", "O", "O", "O", "O", "O", "O", "O", "O", "O", "O", "O", "O", "O", "O", "O", "O", "O", "O", "O", "O", "O", "O", "O", "O", "O", "O", "O", "O", "O", "O", "O", "O", "O", "O", "O", "O", "Zr", "Zr", "Zr", "Sn", "Sn", "Sn", "Sn", "Sn", "Sn", "Sn", "Sn", "Sn", "Sn", "Pb", "Pb", "Pb", "Pb", "Pb", "Pb", "Pb", "Pb", "Pb", "Pb", "Pb", "Pb", "Pb"], "cell": [[5.733, 0.0, 0.0], [0.0, 5.733, 0.0], [0.142587, -0.131875, 49.139684]], "positions": [[1.324694, 1.559285, 48.715982], [1.182107, 1.69116, 7.6738], [1.182107, 1.69116, 15.771301], [4.048607, 1.17534, 8.521202], [4.048607, 1.17534, 16.618703], [1.82698, 4.425785, 48.715982], [1.684393, 4.55766, 7.6738], [1.684393, 4.55766, 15.771301], [4.550893, 4.04184, 8.521202], [4.550893, 4.04184, 16.618703], [0.56364, 0.175148, 2.024375], [0.56364, 0.175148, 10.121876], [0.56364, 0.175148, 18.219377], [2.30286, 3.041648, 2.024375], [2.30286, 3.041648, 10.121876], [2.30286, 3.041648, 18.219377], [1.182107, 1.69116, 4.472452], [1.182107, 1.69116, 12.569953], [1.182107, 1.69116, 20.667454], [4.048607, 1.17534, 3.625049], [4.048607, 1.17534, 11.72255], [4.048607, 1.17534, 19.820051], [1.684393, 4.55766, 4.472452], [1.684393, 4.55766, 12.569953], [1.684393, 4.55766, 20.667454], [4.550893, 4.04184, 3.625049], [4.550893, 4.04184, 11.72255], [4.550893, 4.04184, 19.820051], [5.16936, 5.557852, 6.073126], [5.16936, 5.557852, 14.170627], [3.43014, 2.691352, 6.073126], [3.43014, 2.691352, 14.170627], [3.43014, 2.691352, 22.268128], [-0.0, -0.0, -0.0], [5.733, -0.0, 8.097501], [5.733, -0.0, 16.195002], [2.8665, 2.8665, 8.097501], [2.8665, 2.8665, 16.195002], [5.733, -0.0, 4.048751], [5.733, -0.0, 12.146252], [5.733, -0.0, 20.243753], [2.8665, 2.8665, 4.048751], [2.8665, 2.8665, 12.146252], [2.8665, 2.8665, 20.243753], [2.921745, 5.503453, 2.024375], [2.921745, 5.503453, 10.121876], [2.921745, 5.503453, 18.219377], [5.677755, 2.636953, 2.024375], [5.677755, 2.636953, 10.121876], [5.677755, 2.636953, 18.219377], [2.811255, 0.229547, 6.073126], [2.811255, 0.229547, 14.170627], [0.055245, 3.096047, 6.073126], [0.055245, 3.096047, 14.170627], [5.788245, 3.096047, 22.268128], [1.252943, 1.639283, 24.126528], [1.296816, 1.598706, 32.394699], [1.340689, 1.558129, 40.66287], [4.068853, 1.209732, 24.335566], [4.112726, 1.169155, 32.603737], [4.156599, 1.128578, 40.871908], [4.057885, 1.219876, 0.000396], [1.686083, 4.50298, 24.334774], [1.729956, 4.462403, 32.602945], [1.773829, 4.421826, 40.871116], [4.501992, 4.073428, 24.543813], [4.545865, 4.032851, 32.811984], [4.589738, 3.992274, 41.080155], [4.491024, 4.083572, 0.208643], [0.216362, 0.163033, 26.432902], [0.260235, 0.122456, 34.701073], [0.304108, 0.081879, 42.969244], [2.656478, 2.616908, 26.419844], [2.700351, 2.576331, 34.688015], [2.744224, 2.535754, 42.956186], [1.72067, 1.153333, 28.695121], [1.764543, 1.112756, 36.963292], [1.808416, 1.072179, 45.231463], [4.60893, 1.682604, 28.465687], [4.652803, 1.642027, 36.733858], [4.696676, 1.60145, 45.002029], [1.189879, 3.989531, 28.472825], [1.233752, 3.948954, 36.740996], [1.277625, 3.908377, 45.009167], [4.078138, 4.518802, 28.243391], [4.122011, 4.478225, 36.511562], [4.165884, 4.437648, 44.779733], [5.538574, 5.549679, 22.237438], [5.582447, 5.509102, 30.505609], [5.62632, 5.468525, 38.77378], [5.670193, 5.427948, 47.041951], [3.142331, 3.055226, 30.518667], [3.186204, 3.014649, 38.786838], [3.230077, 2.974072, 47.055009], [5.743968, -0.010144, 24.33517], [5.787841, -0.050721, 32.603341], [5.831714, -0.091298, 40.871512], [2.877468, 2.856356, 24.33517], [2.921341, 2.815779, 32.603341], [2.965214, 2.775202, 40.871512], [2.8665, 2.8665, -0.0], [5.765904, -0.030433, 28.469256], [5.809777, -0.07101, 36.737427], [5.85365, -0.111587, 45.005598], [2.899404, 2.836067, 28.469256], [2.943277, 2.79549, 36.737427], [2.98715, 2.754913, 45.005598], [2.835494, 0.048827, 26.377001], [2.879367, 0.00825, 34.645172], [2.92324, -0.032327, 42.913343], [0.083996, 2.808174, 26.45623], [0.127869, 2.767597, 34.724401], [0.171742, 2.72702, 42.992572], [2.919442, 5.663885, 22.29334], [2.963315, 5.623308, 30.561511], [3.007188, 5.582731, 38.829682], [3.051061, 5.542154, 47.097853], [5.714812, 2.863961, 30.482281], [5.758685, 2.823384, 38.750452], [5.802558, 2.782807, 47.018623]]}, "structure_after_relaxing_A": {"symbols": ["O", "O", "O", "O", "O", "O", "O", "O", "O", "O", "O", "O", "O", "O", "O", "O", "O", "O", "O", "O", "O", "O", "O", "O", "O", "O", "O", "O", "O", "O", "O", "O", "O", "Sc", "Sc", "Sc", "Sc", "Sc", "Sc", "Sc", "Sc", "Sc", "Sc", "Sc", "La", "La", "La", "La", "La", "La", "La", "La", "La", "La", "La", "O", "O", "O", "O", "O", "O", "O", "O", "O", "O", "O", "O", "O", "O", "O", "O", "O", "O", "O", "O", "O", "O", "O", "O", "O", "O", "O", "O", "O", "O", "O", "O", "O", "O", "O", "O", "O", "O", "O", "Zr", "Zr", "Zr", "Sn", "Sn", "Sn", "Sn", "Sn", "Sn", "Sn", "Sn", "Sn", "Sn", "Pb", "Pb", "Pb", "Pb", "Pb", "Pb", "Pb", "Pb", "Pb", "Pb", "Pb", "Pb", "Pb"], "cell": [[5.733, 0.0, 0.0], [0.0, 5.733, 0.0], [0.142587, -0.131875, 49.139684]], "positions": [[1.319333, 1.579316, 48.936583], [1.182107, 1.69116, 7.6738], [1.180754, 1.693814, 15.767015], [4.048607, 1.17534, 8.521202], [4.043475, 1.168011, 16.611604], [1.85925, 4.43734, 48.968867], [1.684393, 4.55766, 7.6738], [1.686808, 4.558441, 15.774555], [4.550893, 4.04184, 8.521202], [4.552327, 4.043515, 16.623002], [0.48945, 0.159059, 2.026332], [0.56364, 0.175148, 10.121876], [0.559086, 0.174562, 18.211531], [2.351338, 2.987136, 2.02827], [2.30286, 3.041648, 10.121876], [2.327831, 3.030584, 18.216147], [1.169323, 1.699389, 4.453622], [1.182107, 1.69116, 12.569953], [1.086343, 1.777459, 20.573895], [4.031707, 1.166091, 3.637558], [4.048607, 1.17534, 11.72255], [4.05057, 1.184513, 19.812485], [1.695542, 4.56918, 4.437446], [1.684393, 4.55766, 12.569953], [1.660683, 4.53619, 20.564374], [4.558908, 4.025124, 3.642835], [4.550893, 4.04184, 11.72255], [4.554068, 4.039736, 19.876448], [5.16865, 5.553837, 6.074515], [5.16936, 5.557852, 14.170627], [3.425566, 2.68899, 6.074102], [3.43014, 2.691352, 14.170627], [3.362394, 2.895218, 22.308058], [0.029061, -0.039322, -0.03517], [5.733, 0.0, 8.097501], [5.73028, 0.003815, 16.192426], [2.8665, 2.8665, 8.097501], [2.872216, 2.861604, 16.194661], [5.713662, -0.003831, 4.046408], [5.733, 0.0, 12.146252], [5.745568, 0.012016, 20.222838], [2.876914, 2.867927, 4.060376], [2.8665, 2.8665, 12.146252], [2.851477, 2.831452, 20.242501], [2.875301, 5.535104, 2.018114], [2.921745, 5.503453, 10.121876], [2.91915, 5.489137, 18.219895], [5.675551, 2.633056, 2.0165], [5.677755, 2.636953, 10.121876], [5.689551, 2.647802, 18.234301], [2.808165, 0.227096, 6.070101], [2.811255, 0.229547, 14.170627], [0.05268, 3.093224, 6.071117], [0.055245, 3.096047, 14.170627], [5.776496, 3.090046, 22.215516], [1.229461, 1.700517, 24.006907], [1.296816, 1.598706, 32.394699], [1.34083, 1.564577, 40.665775], [4.120179, 1.282604, 24.59201], [4.112726, 1.169155, 32.603737], [4.162884, 1.135607, 40.897074], [4.080803, 1.27446, 0.394458], [1.598116, 4.443664, 24.043011], [1.729956, 4.462403, 32.602945], [1.78996, 4.439037, 40.840927], [4.50429, 4.109905, 24.603496], [4.545865, 4.032851, 32.811984], [4.596268, 3.992771, 41.077264], [4.447664, 4.106252, 0.429236], [0.330127, -0.01371, 26.441694], [0.260235, 0.122456, 34.701073], [0.343761, 0.041405, 42.972515], [2.558932, 2.765341, 26.409914], [2.700351, 2.576331, 34.688015], [2.713197, 2.57241, 42.954949], [1.73678, 1.146131, 28.677054], [1.764543, 1.112756, 36.963292], [1.765596, 1.12697, 45.261506], [4.570627, 1.651739, 28.382308], [4.652803, 1.642027, 36.733858], [4.679644, 1.593222, 44.853857], [1.187914, 3.994156, 28.592623], [1.233752, 3.948954, 36.740996], [1.326478, 3.956697, 45.092347], [4.097496, 4.503789, 28.228204], [4.122011, 4.478225, 36.511562], [4.157434, 4.445915, 44.80053], [5.372426, 5.574392, 22.308194], [5.554049, 5.540107, 30.506606], [5.62632, 5.468525, 38.77378], [5.548493, 5.712082, 47.038197], [3.166351, 3.031769, 30.516285], [3.186204, 3.014649, 38.786838], [3.323236, 2.840455, 47.070589], [5.719879, 0.054292, 24.342009], [5.787841, -0.050721, 32.603341], [5.837416, -0.091348, 40.876713], [2.898134, 2.884739, 24.326023], [2.921341, 2.815779, 32.603341], [2.965524, 2.782406, 40.874323], [2.834478, 2.860383, -0.017157], [5.779065, -0.019574, 28.47055], [5.809777, -0.07101, 36.737427], [5.841372, -0.121843, 45.015666], [2.880988, 2.846556, 28.462767], [2.943277, 2.79549, 36.737427], [3.004665, 2.759167, 45.007352], [2.869306, 0.064083, 26.445554], [2.879367, 0.00825, 34.645172], [2.926541, -0.018966, 42.913585], [0.035902, 2.939301, 26.446126], [0.127869, 2.767597, 34.724401], [0.178048, 2.730592, 42.99035], [2.840756, 5.777761, 22.183297], [2.964678, 5.629846, 30.570211], [3.007188, 5.582731, 38.829682], [3.035661, 5.521477, 47.053367], [5.702566, 2.868374, 30.493928], [5.758685, 2.823384, 38.750452], [5.874733, 2.561165, 47.01435]]}}, "run_times": ["r²SCAN relaxation of a strained layer in the DFT code, 4 runs (20 atoms): 45 to 95 s each on 16 vCPUs (Intel Xeon).", "r²SCAN bands and permittivity of a strained layer in the DFT code, 2 runs (20 atoms): 61 to 211 s each on 16 vCPUs (AMD EPYC, Intel Xeon).", "r²SCAN, HSE06, dielectric-dependent hybrid and spin–orbit levels of a strained layer in the DFT code, 2 runs (20 atoms): 133 to 274 s each on 16 vCPUs (AMD EPYC, Intel Xeon).", "r²SCAN relaxation of the superlattice (120 atoms): 298 s on 16 vCPUs (Intel Xeon)."]}